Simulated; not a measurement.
{"formula": "BaSr(O2)2", "space_group": "C2/m", "property": "Seebeck coefficient against doping and temperature", "of": {"carriers": "holes"}, "method": {"name": "Boltzmann equation at a constant relaxation time, on HSE06's bands with spin–orbit coupling, as our own script fitted them to its levels and r²SCAN's", "program": "The DFT code and BoltzTraP2 26.3.1"}, "notes": ["BoltzTraP2 interpolated the bands from 512 k-points that symmetry leaves distinct, and misses further points near the edges by about 1 meV.", "Each mass is that of one parabolic band with as many holes and the same conductivity or Seebeck coefficient.", "While one sign of carrier conducts, the coefficient depends on how the relaxation time changes with energy, and not on its length. The second set of values has scattering in proportion to the density of states, which in doped crystals missed measurements by more, nearly always falling short, and sometimes had the wrong sign.", "Doping only moves the Fermi level in the static crystal's bands, which is crude at 10²¹ per cm³. Phonon drag and polarons are left out, and whether the crystal can be so doped or so heated isn't calculated.", "The remaining notes are on the crystal's structure and ground state.", "The gap in r²SCAN is typically 20 to 30% too narrow, by our tests."], "caution": "Some of these results are doubtful; see the notes after them.", "structure": {"cell": {"a": 6.689, "b": 5.196, "c": 5.378, "beta": 91.02}, "sites": [["Ba", "2a", 0, 0, 0], ["Sr", "2d", 0, 0.5, 0.5], ["O", "4i", 0.1111, 0, 0.4974], ["O", "4i", 0.3957, 0, 0.044]], "relaxed_in": "r²SCAN", "starting_structure": "a calculated one from the Open Quantum Materials Database"}, "values": {"net_doping_per_cm3": [1e+18, 1e+19, 1e+20, 1e+21], "seebeck_coefficient_microvolt_per_K": {"300 K": [711, 512, 314, 124], "600 K": [802, 604, 407, 219], "900 K": [871, 673, 475, 284]}, "seebeck_coefficient_with_scattering_by_density_of_states_microvolt_per_K": {"300 K": [689, 491, 294, 96], "600 K": [745, 547, 348, 150], "900 K": [797, 598, 400, 206]}, "seebeck_coefficient_by_axis_microvolt_per_K": {"best conducting": {"300 K": [704, 506, 307, 114], "600 K": [785, 586, 389, 200], "900 K": [851, 653, 455, 264]}, "second": {"300 K": [723, 525, 327, 131], "600 K": [802, 604, 406, 214], "900 K": [876, 678, 480, 289]}, "third": {"300 K": [873, 677, 486, 323], "600 K": [957, 759, 560, 347], "900 K": [956, 758, 559, 355]}}, "conductivity_over_relaxation_time_1e18_per_ohm_m_s": {"300 K": [0.0098, 0.098, 0.97, 9.4], "600 K": [0.0086, 0.086, 0.85, 8.2], "900 K": [0.0074, 0.074, 0.74, 7.2]}, "conductivity_over_relaxation_time_by_axis_1e18_per_ohm_m_s": {"best conducting": {"300 K": [0.023, 0.23, 2.3, 21], "600 K": [0.018, 0.18, 1.8, 17], "900 K": [0.015, 0.15, 1.4, 14]}, "second": {"300 K": [0.0057, 0.057, 0.57, 6.0], "600 K": [0.0053, 0.053, 0.52, 5.1], "900 K": [0.0046, 0.046, 0.46, 4.4]}, "third": {"300 K": [0.00052, 0.0053, 0.054, 0.91], "600 K": [0.0021, 0.021, 0.22, 2.6], "900 K": [0.0032, 0.032, 0.32, 3.4]}}, "fermi_level_below_the_valence_band_top_eV": {"300 K": [-0.16, -0.1, -0.03, 0.05], "600 K": [-0.36, -0.24, -0.12, 0.01], "900 K": [-0.6, -0.42, -0.24, -0.05]}, "conductivity_mass_in_electron_masses": {"300 K": [2.9, 2.9, 2.9, 3.0], "600 K": [3.3, 3.3, 3.3, 3.4], "900 K": [3.8, 3.8, 3.8, 3.9]}, "seebeck_mass_in_electron_masses": {"300 K": [5.4, 5.4, 5.3, 4.7], "600 K": [5.5, 5.5, 5.5, 5.6], "900 K": [6.2, 6.2, 6.2, 6.4]}, "highest_power_factor_over_relaxation_time_1e10_W_per_m_K2_s": {"300 K": 15, "600 K": 39, "900 K": 58}, "doping_at_that_power_factor_per_cm3": {"300 K": 6e+20, "600 K": 1e+21, "900 K": 1e+21}, "seebeck_coefficient_at_that_power_factor_microvolt_per_K": {"300 K": 166, "600 K": 219, "900 K": 284}, "gap_of_these_bands_eV": 4.71}, "ground_state": {"method": "r²SCAN", "program": "dft", "energy_above_hull_meV_per_atom": 37, "magnetic_order": "none"}, "notes_on_the_results": {"notes": ["The bands are r²SCAN's, corrected by a fit to HSE06's own levels at 92 k-points. Near the edges the fit misses a point that is left out of it by about 8 meV, on average.", "The bands have a gap of 4.71 eV, against a gap of 3.50 eV in r²SCAN with spin–orbit coupling.", "Within 0.3 eV of their top, the valence bands have maxima at the zone-boundary point k = (1, 0, 0) (one valley), at a point near k = (0.88, 0, −0.17) (2 valleys, 0.13 eV lower), at a point near k = (0.01, 0.72, −0.5) (2 valleys, 0.21 eV lower) and at a point near k = (0, 0.75, 0.29) (4 valleys, 0.27 eV lower). Here k is in the reciprocal axes of the conventional cell. Valleys with a barrier of under 15 meV between them count as one.", "The values without an axis are for grains of all orientations side by side. In so low a symmetry the axes are the conductivity's principal ones, which are found anew at each doping and temperature. It can conduct under 5% as well along the third as it does at best, so the coefficient there is of little use.", "The highest power factor is sought among the dopings of 10¹⁷ to 10²¹ per cm³ that give the coefficient the carriers' own sign, and leave the Fermi level within 0.5 eV of the gap. At 600 and 900 K it is still rising at one of those limits."], "on_the_method": {"known_error": "In our only tests with gaps over 1 eV in r²SCAN, on three oxides and TiCoSb, whose gaps reach 2.2 eV, it fell short of all 14 measured coefficients, typically by a third."}}, "run_times": {"this_property": ["r²SCAN+SOC single point with band energies, 6 runs (6 atoms, 108 k-points): from 11 s (bands at 88 k-points) to 19 s (bands at 270 k-points) on 16 vCPUs (AMD EPYC), summing to 87 s.", "r²SCAN+SOC single point with band energies (6 atoms, 108 k-points, bands at 24 k-points): 17 s on 4 vCPUs (AMD EPYC).", "Gaussian-process model of a hybrid's correction to the bands, 4 runs: 2 to 3 s each on 4 vCPUs (Intel Xeon), summing to 11 s.", "HSE06+SOC single point with band energies, 3 runs (6 atoms, 75 k-points, light settings): from 32 s (bands at 20 k-points) to 60 s (bands at 28 k-points) on 16 vCPUs (AMD EPYC), summing to 2.5 min.", "BoltzTraP2, band interpolation and Boltzmann transport (6 atoms, 7 bands, 512 irreducible k-points): 9 s on 4 vCPUs (Intel Xeon).", "BoltzTraP2, band interpolation and search for valleys (6 atoms, 7 bands, 512 irreducible k-points): 6 s on 4 vCPUs (Intel Xeon).", "Together these used 66 vCPU-minutes."]}}